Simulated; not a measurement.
{"formula": "YbMoO4Cl", "space_group": "P-1", "property": "shifts of the vibrations at Γ with pressure", "method": {"name": "harmonic modes at Γ, from force constants by displacements in r²SCAN, in cells with 2% less and more volume, with the shape and atoms relaxed, in the same magnetic order", "program": "The DFT code, with our own scripts for the modes and their slopes", "known_error": "We haven't tested a magnet's slopes against measurement, but in 14 insulators without moments, half of 62 measured slopes, all under 10 cm⁻¹ per GPa, were met within 0.4."}, "notes": ["A Grüneisen parameter is −d ln ν/d ln V, and a slope is that times the frequency over the bulk modulus, both at zero pressure and 0 K.", "In our tests, two codes' Grüneisen parameters differed by up to 0.15 for lines above 170 cm⁻¹, and mostly by up to 0.4 for those from 90 to 150, and none under 90 was compared. For a line near 90 cm⁻¹ that pressure softens fast, they were −5.9 and −4.4.", "Polar modes are taken at their transverse frequencies.", "The cell's angles change too, so the axes' changes needn't add up to the volume's.", "The values leave out spin–orbit coupling.", "The remaining notes are on the crystal's structure and ground state.", "r²SCAN binds trivalent Yb too weakly, by about 0.6 eV for each Yb atom beyond its usual error, and divalent YbCl₂ by 0.4, in our tests against measurement. It also puts Yb's filled 4f levels too high, which narrows the gap of a compound of divalent Yb or closes it.", "Beside the open 4f shell of trivalent Ce, Eu or Yb, the gap in r²SCAN usually opens at the 4f levels, and was 4 to 8 times too narrow in our tests on five oxides.", "r²SCAN can choose the wrong magnetic order, or give one to a crystal that really has none."], "caution": "Some of these results are doubtful; see the notes after them.", "structure": {"cell": {"a": 5.9, "b": 6.506, "c": 6.856, "alpha": 73.89, "beta": 77.69, "gamma": 70.92}, "sites": [["Yb", "2i", 0.2424, 0.2006, 0.3657], ["Mo", "2i", 0.3815, 0.356, 0.7643], ["O", "2i", 0.0944, 0.5201, 0.6989], ["O", "2i", 0.3608, 0.251, 0.0292], ["O", "2i", 0.4197, 0.4775, 0.3077], ["O", "2i", 0.475, 0.1312, 0.63], ["Cl", "2i", 0.0007, 0.9652, 0.2716]], "relaxed_in": "r²SCAN", "starting_structure": "a calculated one from the Materials Project"}, "values": {"highest_mode_slope_cm-1_per_GPa": 6.0, "highest_mode_gruneisen_parameter": 0.4, "least_gruneisen_parameter_of_modes_from_50_cm-1": -1.9, "modes": [{"frequency_cm-1": 64, "symmetry": "Ag", "allowed_in": "Raman", "gruneisen_parameter": -1.9, "slope_cm-1_per_GPa": -1.9, "kinetic_energy_and_motion": "Cl 38%, Yb 36%, O 20%"}, {"frequency_cm-1": 84, "symmetry": "Ag", "allowed_in": "Raman", "gruneisen_parameter": -0.4, "slope_cm-1_per_GPa": -0.6, "kinetic_energy_and_motion": "O 38%, Yb 32%, Cl 24%"}, {"frequency_cm-1": 88, "symmetry": "Ag", "allowed_in": "Raman", "gruneisen_parameter": 0.3, "slope_cm-1_per_GPa": 0.4, "kinetic_energy_and_motion": "O 39%, Mo 36%, Yb 24%"}, {"frequency_cm-1": 90, "symmetry": "Au", "allowed_in": "infrared", "gruneisen_parameter": -1.0, "slope_cm-1_per_GPa": -1.4, "kinetic_energy_and_motion": "Cl 63%, O 25%"}, {"frequency_cm-1": 97, "symmetry": "Ag", "allowed_in": "Raman", "gruneisen_parameter": 0.1, "slope_cm-1_per_GPa": 0.1, "kinetic_energy_and_motion": "Yb 47%, O 21%, Cl 18%"}, {"frequency_cm-1": 106, "symmetry": "Ag", "allowed_in": "Raman", "gruneisen_parameter": 0.5, "slope_cm-1_per_GPa": 0.8, "kinetic_energy_and_motion": "O 30%, Yb 30%, Mo 20%"}, {"frequency_cm-1": 115, "symmetry": "Ag", "allowed_in": "Raman", "gruneisen_parameter": 1.0, "slope_cm-1_per_GPa": 1.9, "kinetic_energy_and_motion": "Yb 41%, O 33%, Mo 19%"}, {"frequency_cm-1": 121, "symmetry": "Au", "allowed_in": "infrared", "gruneisen_parameter": -1.3, "slope_cm-1_per_GPa": -2.5, "kinetic_energy_and_motion": "O 52%, Mo 17%, Yb 16%"}, {"frequency_cm-1": 130, "symmetry": "Au", "allowed_in": "infrared", "gruneisen_parameter": 0.8, "slope_cm-1_per_GPa": 1.6, "kinetic_energy_and_motion": "Cl 32%, Yb 27%, O 24%"}, {"frequency_cm-1": 148, "symmetry": "Ag", "allowed_in": "Raman", "gruneisen_parameter": 0.6, "slope_cm-1_per_GPa": 1.4, "kinetic_energy_and_motion": "O 45%, Yb 35%, Mo 16%"}, {"frequency_cm-1": 153, "symmetry": "Au", "allowed_in": "infrared", "gruneisen_parameter": 2.0, "slope_cm-1_per_GPa": 5.0, "kinetic_energy_and_motion": "Cl 38%, O 27%, Yb 24%"}, {"frequency_cm-1": 166, "symmetry": "Au", "allowed_in": "infrared", "gruneisen_parameter": 1.2, "slope_cm-1_per_GPa": 3.2, "kinetic_energy_and_motion": "O 45%, Yb 33%"}, {"frequency_cm-1": 183, "symmetry": "Au", "allowed_in": "infrared", "gruneisen_parameter": 1.55, "slope_cm-1_per_GPa": 4.5, "kinetic_energy_and_motion": "Yb 38%, O 29%, Cl 20%"}, {"frequency_cm-1": 184, "symmetry": "Ag", "allowed_in": "Raman", "gruneisen_parameter": 1.94, "slope_cm-1_per_GPa": 5.7, "kinetic_energy_and_motion": "Mo 34%, O 24%, Yb 23%"}, {"frequency_cm-1": 201, "symmetry": "Ag", "allowed_in": "Raman", "gruneisen_parameter": 1.37, "slope_cm-1_per_GPa": 4.4, "kinetic_energy_and_motion": "Cl 47%, O 30%"}, {"frequency_cm-1": 203, "symmetry": "Au", "allowed_in": "infrared", "gruneisen_parameter": 0.97, "slope_cm-1_per_GPa": 3.1, "kinetic_energy_and_motion": "Cl 56%, O 32%"}, {"frequency_cm-1": 217, "symmetry": "Ag", "allowed_in": "Raman", "gruneisen_parameter": 0.92, "slope_cm-1_per_GPa": 3.2, "kinetic_energy_and_motion": "Cl 53%, O 38%"}, {"frequency_cm-1": 229, "symmetry": "Au", "allowed_in": "infrared", "gruneisen_parameter": 0.54, "slope_cm-1_per_GPa": 1.9, "kinetic_energy_and_motion": "O 68%, Cl 17%"}, {"frequency_cm-1": 232, "symmetry": "Ag", "allowed_in": "Raman", "gruneisen_parameter": 1.07, "slope_cm-1_per_GPa": 3.9, "kinetic_energy_and_motion": "O 44%, Cl 29%, Mo 20%"}, {"frequency_cm-1": 234, "symmetry": "Au", "allowed_in": "infrared", "gruneisen_parameter": 0.75, "slope_cm-1_per_GPa": 2.8, "kinetic_energy_and_motion": "O 74%; turns MoO₄ groups"}, {"frequency_cm-1": 236, "symmetry": "Ag", "allowed_in": "Raman", "gruneisen_parameter": 1.48, "slope_cm-1_per_GPa": 5.6, "kinetic_energy_and_motion": "O 43%, Mo 26%, Cl 24%"}, {"frequency_cm-1": 280, "symmetry": "Au", "allowed_in": "infrared", "gruneisen_parameter": -0.47, "slope_cm-1_per_GPa": -2.1, "kinetic_energy_and_motion": "O 79%, Mo 18%; bends MoO₄ groups"}, {"frequency_cm-1": 296, "symmetry": "Ag", "allowed_in": "Raman", "gruneisen_parameter": -0.24, "slope_cm-1_per_GPa": -1.1, "kinetic_energy_and_motion": "O 89%; bends MoO₄ groups"}, {"frequency_cm-1": 299, "symmetry": "Au", "allowed_in": "infrared", "gruneisen_parameter": 0.37, "slope_cm-1_per_GPa": 1.7, "kinetic_energy_and_motion": "O 89%; bends MoO₄ groups"}, {"frequency_cm-1": 318, "symmetry": "Ag", "allowed_in": "Raman", "gruneisen_parameter": 0.08, "slope_cm-1_per_GPa": 0.4, "kinetic_energy_and_motion": "O 95%; bends MoO₄ groups"}, {"frequency_cm-1": 329, "symmetry": "Au", "allowed_in": "infrared", "gruneisen_parameter": 0.04, "slope_cm-1_per_GPa": 0.2, "kinetic_energy_and_motion": "O 86%; bends MoO₄ groups"}, {"frequency_cm-1": 341, "symmetry": "Ag", "allowed_in": "Raman", "gruneisen_parameter": 0.21, "slope_cm-1_per_GPa": 1.1, "kinetic_energy_and_motion": "O 87%; bends MoO₄ groups"}, {"frequency_cm-1": 354, "symmetry": "Au", "allowed_in": "infrared", "gruneisen_parameter": 0.34, "slope_cm-1_per_GPa": 1.9, "kinetic_energy_and_motion": "O 88%; bends MoO₄ groups"}, {"frequency_cm-1": 368, "symmetry": "Ag", "allowed_in": "Raman", "gruneisen_parameter": 0.61, "slope_cm-1_per_GPa": 3.6, "kinetic_energy_and_motion": "O 92%; bends MoO₄ groups"}, {"frequency_cm-1": 410, "symmetry": "Ag", "allowed_in": "Raman", "gruneisen_parameter": 1.2, "slope_cm-1_per_GPa": 7.8, "kinetic_energy_and_motion": "O 92%; bends MoO₄ groups"}, {"frequency_cm-1": 416, "symmetry": "Au", "allowed_in": "infrared", "gruneisen_parameter": 1.4, "slope_cm-1_per_GPa": 9.2, "kinetic_energy_and_motion": "O 90%; bends MoO₄ groups"}, {"frequency_cm-1": 731, "symmetry": "Au", "allowed_in": "infrared", "gruneisen_parameter": 0.59, "slope_cm-1_per_GPa": 6.9, "kinetic_energy_and_motion": "O 79%, Mo 21%; stretches Mo–O antisymmetrically"}, {"frequency_cm-1": 784, "symmetry": "Ag", "allowed_in": "Raman", "gruneisen_parameter": 0.66, "slope_cm-1_per_GPa": 8.2, "kinetic_energy_and_motion": "O 82%, Mo 18%; stretches Mo–O antisymmetrically"}, {"frequency_cm-1": 831, "symmetry": "Ag", "allowed_in": "Raman", "gruneisen_parameter": 0.29, "slope_cm-1_per_GPa": 3.9, "kinetic_energy_and_motion": "O 80%, Mo 20%; stretches Mo–O antisymmetrically"}, {"frequency_cm-1": 835, "symmetry": "Au", "allowed_in": "infrared", "gruneisen_parameter": 0.34, "slope_cm-1_per_GPa": 4.5, "kinetic_energy_and_motion": "O 80%, Mo 20%; stretches Mo–O antisymmetrically"}, {"frequency_cm-1": 858, "symmetry": "Ag", "allowed_in": "Raman", "gruneisen_parameter": 0.52, "slope_cm-1_per_GPa": 7.0, "kinetic_energy_and_motion": "O 79%, Mo 21%; stretches Mo–O antisymmetrically"}, {"frequency_cm-1": 891, "symmetry": "Au", "allowed_in": "infrared", "gruneisen_parameter": 0.53, "slope_cm-1_per_GPa": 7.6, "kinetic_energy_and_motion": "O 83%, Mo 17%; stretches Mo–O antisymmetrically"}, {"frequency_cm-1": 958, "symmetry": "Au", "allowed_in": "infrared", "gruneisen_parameter": 0.39, "slope_cm-1_per_GPa": 5.9, "kinetic_energy_and_motion": "O 99%; stretches Mo–O symmetrically"}, {"frequency_cm-1": 963, "symmetry": "Ag", "allowed_in": "Raman", "gruneisen_parameter": 0.4, "slope_cm-1_per_GPa": 6.0, "kinetic_energy_and_motion": "O 99%; stretches Mo–O symmetrically"}], "bulk_modulus_GPa": 63, "percent_change_of_axes_for_1_percent_of_volume": {"a": 0.46, "b": 0.0, "c": 0.47}}, "ground_state": {"method": "r²SCAN", "program": "dft", "energy_above_hull_meV_per_atom": 0, "magnetic_order": "ferromagnetic", "kind_of_order_is_decided_in_this_method": false}, "notes_on_the_results": {"notes": ["Its harmonic spectrum, by frozen waves, isn't settled, since shifts of the atoms by about 0.003 Å changed the energy or the moments by more than harmonic forces allow. So its stability isn't known, and the same may have spoilt the numbers here.", "The remaining notes are on the crystal's structure and ground state.", "The crystal's relaxation began in space group C2/m with 14 atoms in the primitive cell, and didn't keep that symmetry.", "Learned potentials relaxed some other structures of this formula and put them higher, and DFT didn't calculate them, so one may still be lower.", "The magnetic order is undecided, since the lowest states are too close to rank with confidence."]}, "run_times": {"this_property": ["r²SCAN relaxation in a fixed cell (28 atoms, 96 k-points, spin-polarised, 2 steps): 4.0 min on 32 vCPUs (AMD EPYC).", "r²SCAN relaxation in a fixed cell, 10 runs (28 atoms, 96 k-points, spin-polarised): from 8.4 min (4 steps) to 20 min (7 steps) on 16 vCPUs (AMD EPYC), summing to 2.5 h.", "r²SCAN finite-difference Γ-point phonons with their ground state, 3 runs (28 atoms, 96 k-points, spin-polarised): 3.3 to 4.3 h each on 16 vCPUs (Intel Xeon), summing to 11 h.", "Together these used 221 vCPU-hours."]}}